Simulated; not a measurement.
{"formula": "MgCd4Te5", "space_group": "R3m", "property": "point defect", "of": {"defect": "Cd on Te's site", "site": ["Te", "3a", 0, 0, 0.7493]}, "method": {"name": "r²SCAN+rVV10 supercell at one k-point, searched from several starting structures in PBEsol, corrected for its size, and set against HSE06's band edges", "program": "VASP 6.6.1, with our DFT code for the band edges and the permittivity, and pydefect 0.10.1 for the correction", "known_error": "This sort of defect wasn't checked systematically, but donors' levels deeper than 0.1 eV were 0.4 eV from measured ones on average, and anion vacancies' 0.6 eV; formation energies were 0.5 eV off for Schottky and Frenkel pairs, nearly all in halides, and a like calculation of neutral oxygen vacancies was 0.8 eV off."}, "notes": ["The remaining notes are on the crystal's structure and ground state.", "The gap in r²SCAN+rVV10 is typically 20 to 30% too narrow, by our tests.", "With spin–orbit coupling a gap in r²SCAN+rVV10 is usually too narrow, so it needn't be nearer the real one than the gap without."], "caution": "Some of these results are doubtful; see the notes after them.", "structure": {"cell": {"a": 4.601, "c": 56.287}, "sites": [["Mg", "3a", 0, 0, 0], ["Cd", "3a", 0, 0, 0.1998], ["Cd", "3a", 0, 0, 0.3991], ["Cd", "3a", 0, 0, 0.6001], ["Cd", "3a", 0, 0, 0.7995], ["Te", "3a", 0, 0, 0.1496], ["Te", "3a", 0, 0, 0.3488], ["Te", "3a", 0, 0, 0.5499], ["Te", "3a", 0, 0, 0.7493], ["Te", "3a", 0, 0, 0.9504]], "relaxed_in": "r²SCAN+rVV10", "starting_structure": "a calculated one from the Alexandria database"}, "values": {"host_band_gap_eV": 1.78, "stable_charges": [2, 0, -1], "further_charges_may_be_stable": true, "transition_levels": [{"charges": "+2/0", "above_valence_band_eV": 0.83, "below_conduction_band_eV": 0.95}, {"charges": "0/-1", "above_valence_band_eV": 1.64, "below_conduction_band_eV": 0.14}], "formation_energy_with_fermi_level_at_valence_band_top_eV": {"+2": 0.34, "+1": 1.22, "0": 2.0, "-1": 3.64, "-2": 5.61}, "formation_energy_with_fermi_level_in_mid_gap_eV": 2.0, "growth_for_these_energies": {"favours_the_defect": "most", "chemical_potentials_from_elements_at_0_K_eV": {"Cd": 0.0, "Te": -1.03}, "in_equilibrium_with": ["elemental Cd", "solid CdTe from the Materials Project"]}, "opposite_growth": {"chemical_potentials_from_elements_at_0_K_eV": {"Cd": -0.94, "Te": -0.09}, "in_equilibrium_with": ["solid CdTe from the Materials Project", "solid MgTe from the Materials Project", "solid MgTe₂ from the Materials Project"], "adds_to_formation_energy_eV": 1.89}, "unpaired_electrons": {"+2": 0, "0": 0, "-1": 1}, "capture_of_a_carrier": {"charge_before": 2, "captures": "electron", "zero_phonon_line_eV": 0.9, "relaxation_energy_eV": 0.66, "mean_phonon_energy_meV": 9, "huang_rhys_factor": 72.9, "classical_barrier_to_nonradiative_capture_eV": 0.02, "emission_peak_if_radiative_eV": null, "emission_width_at_300_K_eV": null}}, "ground_state": {"method": "r²SCAN+rVV10", "program": "our DFT code", "energy_above_hull_meV_per_atom": 1, "magnetic_order": "none"}, "notes_on_the_results": {"notes": ["Charges from +2 to −4 were calculated, in a supercell of 70 atoms whose images lie 12.2 Å apart. There, at one mean-value k-point, away from Γ, VASP relaxed 24 defect structures with PBEsol, and then, with r²SCAN+rVV10, the best at each charge that the defect held. A relaxation stops, often at its first step in the second functional, once it is predicted to gain under 4 meV more in the first or 8 meV in the second, and that gain is counted. One that runs out of steps may have up to 50 meV left. The size correction (after Kumagai and Oba) uses a static permittivity of 9.6 to 9.8 by axis. Of three sites it is on the one that is lowest at a charge of −4, by 0.21 and 1.10 eV in PBEsol. Its other charges were started only there, and on another site its levels may differ. Of the five sites that Te has, only three were calculated.", "Aligned by the mean electrostatic potential, HSE06's valence-band top lies 0.23 eV below r²SCAN+rVV10's, and its conduction-band bottom 0.16 eV above r²SCAN+rVV10's, whose gap is 1.39 eV with the supercell's settings. These values leave out spin–orbit coupling, which narrows the ground state's gap by 0.26 eV. Unless it is said below, a deep level stays put while those edges move, so its depth changes by that edge's shift.", "The level (+2/0) takes more than one electron at once, but there the charge +1 lies 0.05 eV higher, so near that a negative U isn't shown.", "At a charge of −1, with one unpaired electron and 54% of the atoms' spin on three Cd, it has 4 Cd at 2.72 to 2.86 Å, where Te had 4 Cd at 2.82 Å, and lies 0.4 Å off the site, and 2 Cd atoms have moved 0.9 to 1.0 Å off their sites. At a charge of 0, it has 4 Cd at 2.81 to 2.87 Å, where Te had 4 Cd at 2.82 Å, and lies 0.3 Å off the site, and 2 Cd atoms have moved 0.9 to 1.0 Å off their sites. At a charge of +2, it has 3 Cd at 2.99 to 3.12 Å, where Te had 4 Cd at 2.82 Å (of which 1 Cd is now 4.73 Å away), and lies 1.2 Å off the site.", "At a charge of −2 it or the atoms near it can rearrange, but the best such structure that was found misses being stable by 0.19 eV where it comes nearest: it has 4 Cd at 2.61 to 2.82 Å, where Te had 4 Cd at 2.82 Å, and lies 0.7 Å off the site, and 2 Cd atoms have moved 0.9 to 1.0 Å off their sites.", "These energies put the crystal 1 meV per atom above its competing phases of other formulas, which is within the functional's error, so it is taken as level with them, which narrows the chemical potentials' range or fixes them.", "At a charge of +2 the defect can capture an electron from the conduction-band bottom, which frees 0.90 eV. The atoms then move, by 16.5 amu^½ Å in mass-weighted distance, and give 0.66 eV to phonons, so the emission peaks at 0.24 eV. Of that relaxation, 0.05 eV is the correction for the cell's size, mostly for the ions' polarisation beyond it. The motion and its forces are only those within the cell. By the forces that set off that motion, the phonons' mean energy is 9 meV, and so the Huang–Rhys factor is 73. That makes the band 0.18 eV wide at half its height in the cold, and 0.44 eV at 300 K. The two states' parabolas cross 0.02 eV up, which is the classical barrier to capture without light. Any error in HSE06's gap passes into these energies. This capture is at the level (+2/+1), 0.88 eV above the valence-band top and 0.90 eV below the conduction-band bottom. That isn't among the levels above, since the state at a charge of +1 misses being stable by 0.05 eV where it comes nearest. In that state, with one unpaired electron and 61% of the atoms' spin on three Cd and one Te, it has 4 Cd at 2.85 to 3.18 Å, where Te had 4 Cd at 2.82 Å. Stiff modes rule the phonons' mean energy, so the Huang–Rhys factor is a lower bound. By these energies so much of what the capture frees goes to phonons that it would hardly give light, so its peak and width are only for information. In our tests in GaN, this method's emission peaks were 0.15 to 0.9 eV too low.", "These further numbers aren't settled. At a charge of −1 the search for a trapped hole found one that is bound by 1.91 eV, but only 17% of it lies on its leading atom.", "With the Fermi level at the valence-band top, the formation energy is 8.41 eV at a charge of −3 and 11.07 eV at −4. By these runs those charges are never stable, and in a larger cell the defect may not keep them.", "The level (0/−1) lies inside r²SCAN's own conduction band, and would leave the gap if it moved with that edge to HSE06's. Only the nearest neighbours are listed, so longer bonds may be left out."]}, "run_times": {"this_property": ["Our DFT code, r²SCAN single point, 2 runs (10 atoms): 10 s (25 k-points) and 19 s (128 k-points) on 4 vCPUs (AMD EPYC).", "Our DFT code, r²SCAN single point with band energies, 3 runs (10 atoms): from 15 s (25 k-points, bands at 7 k-points) to 30 s (64 k-points, bands at 4 k-points) on 4 vCPUs, summing to 71 s.", "Our DFT code, HSE06 single point (10 atoms, 49 k-points): 62 s on 16 vCPUs (AMD EPYC).", "Our DFT code, r²SCAN DFPT Γ-point phonons, permittivity and Born charges with their ground state (10 atoms, 100 k-points, further k-points of its own for the field's response): 2.1 min on 16 vCPUs (AMD EPYC).", "pydefect, finite-size charge corrections, 37 runs: 1 to 6 s each on 4 vCPUs (AMD EPYC), summing to 88 s.", "Its runs, timed or not, include those on the perfect crystal, and any on an element, but not those behind its hull of competing phases."]}}